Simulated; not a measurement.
{"formula": "ZrTiFe2", "space_group": "P4/mmm", "property": "orbital make-up of the electronic states", "method": {"name": "r²SCAN, with Löwdin's projections of the states", "program": "our DFT code", "known_error": "In our tests on 61 crystals, our DFT code and VASP agreed within 0.05 eV on a centre and 1 point on a share nine times in ten, but another choice of orbitals often changes a share by 10 to 60% of itself, and typically moves a centre by 0.1 eV, or by 0.3 for an early metal's d and 0.7 for a metal's p."}, "notes": ["Our DFT code projects the states on free atoms' orbitals, made orthogonal by Löwdin's method, and our own script averages over energy, so counts and shares are approximate.", "A shell's centre is the mean energy of the middle 80% of its filled states, over all its element's atoms, and its marks are the means around their 10% and 90% points. Its count includes its share of the bonds, so a formally empty shell has one too.", "Energies are from the Fermi level, and states are counted down to −12 eV, or −17 for Zr 4d and Ti 3d. A shell may have gaps between its marks, so its centre is a mean and needn't be a level. Weight in a distant band can pull a mark far out, and the centre too.", "Densities of states are of both spins, and are converged to about 5%, except beside narrow peaks and in dips. Those at the Fermi level are averaged over about 0.1 eV, so beside a steep edge they take in its tail.", "The rest of the states lies in shells that aren't named, such as most elements' outer s, or in no orbital, as between the atoms. Most metals' empty p shells aren't projected on, so their neighbours' counts and shares take in part of that weight.", "The remaining notes are on the crystal's structure and ground state.", "r²SCAN puts the magnetic metals Cr, Fe and Co too low in energy beside many of their compounds, so one that has been made can seem unstable, most of all where that element is among its competing phases.", "r²SCAN can give a metal moments that are too large, or that the real one lacks, and can choose the wrong order."], "values": {"filled_shells": {"Zr 4d": {"electrons_per_atom": 3.3, "centre_eV": -2.23, "lower_mark_eV": -3.9, "upper_mark_eV": -0.6}, "Ti 3d": {"electrons_per_atom": 2.9, "centre_eV": -1.64, "lower_mark_eV": -3.4, "upper_mark_eV": -0.4}, "Fe 3d": {"electrons_per_atom": 6.9, "centre_eV": -1.95, "lower_mark_eV": -3.3, "upper_mark_eV": -0.5}}, "states_at_the_fermi_level_per_eV_per_atom": 0.69, "mean_states_per_eV_per_atom_in_ranges_from_the_fermi_level": {"−1.5 to 0 eV": 1.27, "−0.3 to 0 eV": 1.09, "0 to 0.3 eV": 0.63, "0 to 1.5 eV": 0.73}, "shares_at_the_fermi_level_percent": {"Fe 3d": 51, "Ti 3d": 16, "Zr 4d": 14, "the rest": 19}, "states_at_the_fermi_level_per_eV_per_atom_of_its_element": {"Zr 4d": 0.39, "Ti 3d": 0.44, "Fe 3d": 0.71}}, "structure": {"cell": {"a": 4.407, "c": 3.127}, "sites": [["Zr", "1a", 0, 0, 0], ["Ti", "1c", 0.5, 0.5, 0], ["Fe", "2e", 0, 0.5, 0.5]], "relaxed_in": "r²SCAN", "starting_structure": "a calculated one from the Alexandria database"}, "ground_state": {"method": "r²SCAN", "program": "our DFT code", "energy_above_hull_meV_per_atom": 118, "magnetic_order": "ferrimagnetic"}, "notes_on_the_results": {"notes": ["Within 1.5 eV of the Fermi level the density of states, per eV and atom and averaged over about 0.1 eV, is highest (1.49) at −0.40 eV. Within 1.5 eV of the Fermi level it is lowest (0.48) at +0.55 eV."]}, "run_times": {"this_property": ["Our DFT code, r²SCAN single point with density of states (4 atoms, 704 k-points, 4,725-point k-mesh for the density of states, spin-polarised): 68 s on 4 vCPUs (Intel Xeon)."]}}